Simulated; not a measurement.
{"formula": "GaTeI7", "space_group": "Pc", "property": "spin–orbit splittings at the band edges", "method": {"name": "r²SCAN with spin–orbit coupling", "program": "dft", "known_error": "In our tests on 11 semiconductors with no atom heavier than tellurium, r²SCAN's split-off energies were typically 5% under the measured ones (in Carrier and Wei, arXiv:cond-mat/0403409), while its gaps are usually too narrow, and its spin splittings have had only one test against measurement (Sakano et al., arXiv:1205.3005)."}, "notes": ["The bands, and so the gap, were made self-consistent with spin–orbit coupling, with no atom moved.", "Coordinates of k are in the reciprocal axes of the conventional cell.", "The remaining notes are on the crystal's structure and ground state.", "With spin–orbit coupling a gap in r²SCAN+rVV10 is usually too narrow, so it needn't be nearer the real one than the gap without."], "caution": "The crystal's structure or ground state is in some doubt; see the notes after the results.", "structure": {"cell": {"a": 7.197, "b": 7.12, "c": 16.123, "beta": 102.52}, "sites": [["Ga", "2a", 0, 0.0148, 0], ["Te", "2a", 0.2767, 0.4211, 0.1536], ["I", "2a", 0.1404, 0.363, 0.7675], ["I", "2a", 0.3381, 0.1286, 0.9986], ["I", "2a", 0.4902, 0.1767, 0.2694], ["I", "2a", 0.572, 0.3595, 0.6276], ["I", "2a", 0.7713, 0.1725, 0.8748], ["I", "2a", 0.9076, 0.1272, 0.1377], ["I", "2a", 0.9722, 0.3402, 0.4826]], "relaxed_in": "r²SCAN+rVV10", "starting_structure": "a calculated one from the Materials Project"}, "values": {"r²SCAN_gap_without_the_coupling_eV": 1.92, "r²SCAN_gap_with_the_coupling_eV": 1.68, "valence_top_at": "near k = (0.06, 0.06, −0.19)", "conduction_bottom_at": "near k = (0.15, 0.35, 0.25)", "valence_spin_splitting_meV": 56, "valence_spin_splitting_coefficient_α_eV_Å": 0.42, "conduction_spin_splitting_meV": 72}, "ground_state": {"method": "r²SCAN+rVV10", "program": "dft", "energy_above_hull_meV_per_atom": 4, "magnetic_order": "none"}, "notes_on_the_results": {"notes": ["Without the coupling, neither edge is a threefold level that lies clear of the other bands, so no split-off energy is given.", "Spins at the valence edge: the band's two branches lie 56 meV apart. The edge lies 0.100 Å⁻¹ from Γ, where time reversal makes them meet, and 18 meV higher than the band there. Near Γ they part by 2αk, with a linear coefficient α of 0.42 eV Å along [0 1 0], 0.33 roughly along [3 0 −1], and next to nothing at right angles to both. The spins circle round the point at right angles to k, in Rashba's pattern. Their component along any one axis makes up at most 63% of their squared length, with each direction of k weighted by its splitting squared. Rashba's pattern makes up 98% of the spins' squared length, with the same weights.", "Spins at the conduction edge: the band's two branches lie 72 meV apart. The edge lies 0.195 Å⁻¹ from the zone-boundary point k = (0, 0.5, 0.5), where time reversal makes them meet, and 44 meV lower than the band there. The mean of the two branches is lower at the edge too, and without the coupling the edge already lies 0.23 Å⁻¹ from that point. So it has been moved by something besides the splitting, and no linear coefficient describes it. Close to that point the band's branches part by 2αk, with α of 0.30 eV Å roughly along [3 0 −1], 0.07 along [3 0 2], and next to nothing at right angles to both, which doesn't count as the edge's.", "The remaining notes are on the crystal's structure and ground state.", "The ground state's band edges weren't searched for again with spin–orbit coupling, so its gap with that may be too wide.", "In our tests on crystals of molecules, so narrow a gap in r²SCAN+rVV10 was typically 25 to 40% narrower than HSE06's, which may itself be too narrow."]}, "run_times": {"this_property": ["r²SCAN single point (18 atoms, 18 k-points): 23 s on 4 vCPUs (AMD EPYC 9R45).", "r²SCAN single point (18 atoms, 60 k-points): 13 s on 16 vCPUs (AMD EPYC).", "r²SCAN single point with band energies, 3 runs (18 atoms, 18 k-points): from 11 s (bands at 15 k-points) to 51 s (bands at 60 k-points) on 16 vCPUs, summing to 1.7 min.", "r²SCAN+SOC single point with band energies (18 atoms, 18 k-points, with a search for the band edges over many further k-points): 4.7 min on 16 vCPUs (Intel Xeon).", "Together these used 1.8 vCPU-hours."]}}